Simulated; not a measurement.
{"formula": "Ag2CdSiSe4", "space_group": "I-42m", "property": "vacancy", "of": {"defect": "Cd vacancy", "ends_as": "Ag on Cd's site beside a vacancy of Ag", "charge": 0}, "method": {"name": "r²SCAN+rVV10 supercell, relaxed in a fixed cell", "program": "dft", "known_error": "In 25 pure metals the vacancy's energy was 0.3 eV from the measured one on average and up to 1.1 eV off, and five vacancies other than O's in compounds with a gap were 0.2 to 1.1 eV too low; no alloy or metallic compound was checked, and of magnetic compounds only two oxides, whose O vacancies were 0.3 and 0.9 eV too high."}, "notes": ["It is in a supercell of 64 atoms that repeats every 11.6 Å.", "In the compound the chemical potential of Cd is at most its element's, and wherever it is lower, the vacancy costs less by as much.", "This functional tends to spread holes that may really be localised, with a distortion and a deep level, and no starting structure was made to localise a single one.", "Only the neutral defect was calculated, though in a crystal with a gap a charged one may cost less.", "The remaining notes are on the crystal's structure and ground state.", "Another structure of this formula, one from our own calculations in space group I-4, lies 12 meV per atom below the crystal.", "r²SCAN+rVV10 puts Cu's and Ag's filled d levels too high, so such a compound's gap is typically 0.6 to 1.1 eV too narrow, and can close."], "caution": "Some of these results are doubtful; see the notes after them.", "structure": {"cell": {"a": 5.805, "c": 12.01}, "sites": [["Ag", "4d", 0, 0.5, 0.25], ["Cd", "2a", 0, 0, 0], ["Si", "2b", 0, 0, 0.5], ["Se", "8i", 0.2217, 0.2217, 0.3846]], "relaxed_in": "r²SCAN+rVV10", "starting_structure": "a calculated one, made by putting other elements into a structure from the Materials Project or the Crystallography Open Database and relaxing it with the learned potential PET-OMat"}, "values": {"formation_energy_with_its_atom_put_in_its_element_eV": 1.86, "the_same_with_no_atom_moved_eV": 2.9, "element_as": "hcp Cd (space group P6_3/mmc)", "change_of_net_moment_muB": 0.0}, "ground_state": {"method": "r²SCAN+rVV10", "program": "dft", "energy_above_hull_meV_per_atom": 30, "magnetic_order": "none"}, "notes_on_the_results": {"notes": ["Relaxing moves the nearest atoms: 4 Se by between 0.14 Å inwards and 0.20 Å outwards. One Ag atom moves into the empty site and leaves its own, so the defect is an antisite beside a vacancy of Ag. The distances that shorten by 0.4 Å or more, to under 3.6 Å, are 1 Ag–Se from 5.06 to 2.67 Å, 1 Ag–Se from 6.50 to 2.68 Å and 1 Ag–Se from 4.85 to 2.70 Å.", "The crystal's gap in r²SCAN+rVV10 is 0.78 eV, and the vacancy leaves 2.0 holes in the valence band or near it. Electrons or holes crowd the band of so small a cell, and an estimate of that, 0.21 eV, has been taken off the energy. Even so, the vacancy's energy can lie 0.5 eV from a lone one's.", "A learned potential (PET-OMat) gave DFT its first guess, and found no other low minimum by pushing the atoms around this vacancy. Two further starting structures for DFT had a new bond between two of the vacancy's anions. Those gave no clearly lower form. The potential also relaxed nearby atoms of other elements into the empty site. Only its lowest result was a further starting structure for DFT, with one Ag moved in from 4.2 Å away. That led to the lowest form. No run began with a new bond between the anions around the site that the Ag left, which might lower the form with the moved Ag. A form with the site still empty could persist behind a barrier, which wasn't calculated. Such a search can miss a still lower form. Also relaxed: the same site from its first guess, 0.39 eV higher (its largest move is Se's 0.34 Å)."]}, "run_times": {"this_property": ["The learned potential PET-OMat, relaxations of a supercell with a vacancy (63 atoms, 1 defect position): 34 s on 16 vCPUs (AMD EPYC).", "r²SCAN+rVV10 relaxation in a fixed cell, 3 runs (63 atoms, 9 k-points): from 2.4 min (7 steps) to 4.2 min (12 steps) on 4 vCPUs, summing to 9.3 min.", "r²SCAN+rVV10 relaxation in a fixed cell (63 atoms, 9 k-points, 11 steps): 2.6 min on 16 vCPUs (AMD EPYC).", "r²SCAN+rVV10 single point, 9 runs: from 7 s (8 atoms, 72 k-points) to 15 min (63 atoms, 9 k-points, spin-polarised) on 4 vCPUs, summing to 35 min.", "r²SCAN+rVV10 single point, 2 runs (63 atoms): 5 s (32 k-points) and 6 s (9 k-points, spin-polarised) on one H100 GPU.", "r²SCAN+rVV10 relaxation in a fixed cell, 2 runs (9 k-points): 89 s (63 atoms, 4 steps) and 1.7 min (64 atoms, 6 steps) on 16 vCPUs (Intel Xeon).", "r²SCAN+rVV10 single point, 3 runs (63 atoms): from 2.2 min to 5.7 min (both of those: 9 k-points, spin-polarised) on 16 vCPUs (Intel Xeon), summing to 12 min.", "r²SCAN+rVV10 single point, 2 runs (63 atoms, 9 k-points, spin-polarised): 5.5 to 9.4 min each on 4 vCPUs (Intel Xeon).", "Together these used 8.9 vCPU-hours and 11 s of an H100.", "Its runs, timed or not, include those on the perfect crystal, but not any shared ones behind its element's energy.", "Besides those, the learned potential PET-OMat, relaxations with an atom of another element moved into the empty site: 7 min on 16 vCPUs (AMD EPYC), for 64 vacancies at once."]}}